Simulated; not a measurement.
{"formula": "Li3V5O8", "space_group": "C2/m", "property": "electric field gradients and quadrupole couplings", "method": {"name": "r²SCAN+U (U = 1 eV on V)", "program": "dft", "known_error": "In our tests on 74 crystals, none a known magnet or with a U, 83 quadrupole couplings lay typically 10% from the measured ones, but small ones can be far off, and in four salts with nearly degenerate d orbitals Fe's Mössbauer splittings were mostly 1.6 to 3 times too large."}, "notes": ["The gradients are for atoms at rest. Vzz is the tensor's principal value of largest size. A coupling is the size of eQVzz/h, for the isotope's tabulated quadrupole moment Q (Stone, IAEA, INDC(NDS)-0833, 2021). A site's number counts its element's sites in the structure's order.", "The gradients are those of the magnetic state, whose order, uneven filling of the orbitals or slight distortion can give a site a gradient or an asymmetry that the structure's symmetry forbids. Where it makes a site's atoms differ, the largest is given. An NQR line leaves out the hyperfine field of that order, which would split it.", "The remaining notes are on the crystal's structure and ground state.", "In our tests on oxides, the gap in r²SCAN with a U missed measured ones by 0.5 eV on average, and was about as often too wide as too narrow.", "r²SCAN+U can choose the wrong magnetic order, or give one to a crystal that really has none.", "With a U, an order of the d orbitals can distort a crystal far more than it really does."], "caution": "The crystal's structure or ground state is in some doubt; see the notes after the results.", "values": {"sites": {"Li1": {"Vzz_1e21_V_per_m2": -0.06, "asymmetry": 0.27, "isotope": "7Li", "quadrupole_coupling_size_MHz": 0.058, "highest_NQR_line_MHz": 0.029}, "Li2": {"Vzz_1e21_V_per_m2": -0.06, "asymmetry": 0.52, "isotope": "7Li", "quadrupole_coupling_size_MHz": 0.058, "highest_NQR_line_MHz": 0.03}, "V1": {"Vzz_1e21_V_per_m2": 1.48, "asymmetry": 0.26, "Vzz_axis": "at 64° to its shortest bond (to O)", "isotope": "51V", "quadrupole_coupling_size_MHz": 1.86, "highest_NQR_line_MHz": 0.395}, "V2": {"Vzz_1e21_V_per_m2": -1.53, "asymmetry": 0.7, "Vzz_axis": "at 76° to its shortest bond (to O)", "isotope": "51V", "quadrupole_coupling_size_MHz": 1.92, "highest_NQR_line_MHz": 0.39}, "V3": {"Vzz_1e21_V_per_m2": -7.57, "asymmetry": 0.15, "Vzz_axis": "towards a neighbouring O", "isotope": "51V", "quadrupole_coupling_size_MHz": 9.52, "highest_NQR_line_MHz": 2.03}, "V4": {"Vzz_1e21_V_per_m2": -6.15, "asymmetry": 0.8, "Vzz_axis": "at 45° to its shortest bond (to O)", "isotope": "51V", "quadrupole_coupling_size_MHz": 7.73, "highest_NQR_line_MHz": 1.54}, "O1": {"Vzz_1e21_V_per_m2": 1.93, "asymmetry": 0.21, "isotope": "17O", "quadrupole_coupling_size_MHz": 1.2, "highest_NQR_line_MHz": 0.356}, "O2": {"Vzz_1e21_V_per_m2": -0.87, "asymmetry": 0.36, "isotope": "17O", "quadrupole_coupling_size_MHz": 0.536, "highest_NQR_line_MHz": 0.157}, "O3": {"Vzz_1e21_V_per_m2": 2.18, "asymmetry": 0.31, "isotope": "17O", "quadrupole_coupling_size_MHz": 1.35, "highest_NQR_line_MHz": 0.397}}}, "structure": {"cell": {"a": 10.239, "b": 5.868, "c": 5.939, "beta": 124.48}, "sites": [["Li", "2a", 0, 0, 0], ["Li", "4e", 0.25, 0.25, 0], ["V", "2b", 0, 0.5, 0], ["V", "2c", 0, 0, 0.5], ["V", "2d", 0, 0.5, 0.5], ["V", "4f", 0.25, 0.25, 0.5], ["O", "4i", 0.2509, 0, 0.7363], ["O", "4i", 0.2525, 0, 0.2667], ["O", "8j", 0.0043, 0.2548, 0.2606]], "relaxed_in": "r²SCAN+U (U = 1 eV on V)", "starting_structure": "a calculated one from the Materials Project"}, "ground_state": {"method": "r²SCAN+U", "program": "dft", "energy_above_hull_meV_per_atom": 6, "magnetic_order": "ferrimagnetic", "kind_of_order_is_decided_in_this_method": false}, "notes_on_the_results": {"notes": ["By Löwdin's projections, V2's d orbitals hold 3.56 electrons, and dxy + dx²−y² − (dxz + dyz)/2 − dz² is −0.17, with z along the axis of Vzz; V3's d orbitals hold 3.44 electrons, and dxy + dx²−y² − (dxz + dyz)/2 − dz² is −0.57, with z along the axis of Vzz; V4's d orbitals hold 3.39 electrons, and dxy + dx²−y² − (dxz + dyz)/2 − dz² is −0.42, with z along the axis of Vzz. These counts move charge from anions to cations, so they compare only between sites with like neighbours, and to about 0.03 electron. A positive imbalance makes Vzz more positive, but uneven p orbitals, which aren't counted, often outweigh it.", "The remaining notes are on the crystal's structure and ground state.", "The crystal's structure is within 0.1 Å of space group R-3m.", "The crystal's relaxation began in space group R-3m with 16 atoms in the primitive cell, and didn't keep that symmetry.", "The magnetic order is undecided, since the lowest states are too close to rank with confidence.", "The electrons with a U may settle in several states, and this is the lowest that a search found in this cell."]}, "run_times": {"this_property": ["r²SCAN+U single point with electric field gradients (16 atoms, 300 k-points, spin-polarised): 44 s on 16 vCPUs (Intel Xeon).", "r²SCAN+U single point (16 atoms, 300 k-points, spin-polarised): 61 s on 16 vCPUs (Intel Xeon).", "Together these used 28 vCPU-minutes."]}}